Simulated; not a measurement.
{"material": "amorphous SiO₂/largely crystalline HfO₂ with an oxide layer of 75% B and 25% Pm", "family": "dipole layers between amorphous silica and largely crystalline hafnia", "design": {"dopant": "B", "codopant": "Pm", "share": 25}, "added_cations_1e14_per_cm2": {"B": 5.44, "Pm": 1.81}, "method": "Learned potentials made this structure. NEP89 quenched the two films, and PET-MAD relaxed them, and then, with every mass set to 25 u, melted the middle of the stack at 5000 K, held it at 3200 K for 4.5 ps, cooled it to 1400 K in 9 ps and then to 100 K, and relaxed it. r²SCAN in our DFT code at 500 eV (PAW, Γ point, dipole correction) then relaxed it for up to 12 steps, towards 0.12 eV/Å. Atoms tagged 0 stayed where the potentials put them, and those tagged 2 moved as one body. The undoped stacks' and crystalline oxides' values were calculated beforehand in our DFT code, with the same PAW files. A threshold shift is the vacuum step of a blank, which is the same stack with a layer of HfO₂, less this stack's. The learned potential is poor for open 4f shells, so it melted La in place of Pm, and only the DFT relaxation tells the two apart. There Pm is trivalent, with its 4f electrons held in the core, so their levels are left out of the gap.", "check_against_measurements": "This method missed its check: for six elements, differences between mean shifts were 0.32 V off, where 0.25 was allowed and predicting no change gives 0.44. That supports a large change's direction, and not its size. The other quantities are unchecked. No measured shift was compared for B. No measured shift was compared for Pm.", "limits": "There is no silicon channel, gate metal or fixed charge, and the layer was put at the interface by hand. The potentials have no explicit long-range electrostatics. PET-MAD's energies favour large dipoles more than r²SCAN's do, so it probably exaggerates differences between layers. The slab's free faces can set its gap. The melt's height is fixed by an assumed volume for each oxide, which the added thickness mostly repeats.", "note": "This is one small glass. Its step scatters from glass to glass by 0.6 to 1.2 V, depending on the layer, so only the mean of many is a prediction. A state's shares are as our DFT code divides it among the atoms, and another division would give other shares.", "caution": "Some of these results are doubtful; see the notes after them.", "zero_of_the_shifts": "The blank only adds HfO₂ to HfO₂, which should shift nothing, yet its vacuum step lies 0.26 ± 0.05 V from that of the stack with no layer, for an unknown cause. So the zero of these shifts is unsure by about that much, and those from the blank were mostly more negative than the measured ones.", "threshold_shift_of_all_cells_V": {"mean": -0.311, "standard_error": 0.077, "cells": 128, "mean_from_the_stack_with_no_layer": -0.047}, "r2SCAN": {"vacuum_step_hafnia_less_silica_eV": -2.744, "slab_gap_eV": 2.967, "highest_filled_state_shares": {"Si": 0.04, "O": 0.94, "Hf": 0.0, "B": 0.0, "Pm": 0.02}, "lowest_empty_state_shares": {"Si": 0.0, "O": 0.39, "Hf": 0.6, "B": 0.01, "Pm": 0.0}, "threshold_shift_V": 0.812, "largest_force_left_eV_per_angstrom": 1.116, "dopants": {"B": {"effective_coordination_number": 2.98, "oxygen_bond_angstrom": 1.371, "share_of_its_oxygens_on_Si": 0.24, "share_of_its_oxygens_on_Hf": 0.71}, "Pm": {"effective_coordination_number": 5.2, "oxygen_bond_angstrom": 2.336, "share_of_its_oxygens_on_Si": 0.55, "share_of_its_oxygens_on_Hf": 0.45}}, "Si_O_Si_bridges": 41, "oxygens_on_one_Si": 14, "O_O_bonds": 0}, "structure_from_the_learned_potentials": {"cell_angstrom": [10.5, 10.5, 29.0], "elements": "Si O O O O Si Si O O O Si O Si O O Si Si O Si Si O O O O O O O Si O O Si O O O O O O O Si O Si Si O O Si O Si O O O O Si O O O O Si O O O Si O O Si O O Si O O Si Si Si O Hf Hf O O O O O O O O Hf O Hf O O O O O Hf O Hf O Hf O O O O O Hf Hf O O Hf Hf O O O O O Hf Hf O O O O Hf Hf O O O O Hf Hf O O O O Hf Hf O O Hf Hf O Hf Hf O O O Hf O O B O O O B O O B O O B B O B Pm O Pm O O", "tags": "00000101101101110010101010110010110000110110010101101101111000011010010022122212111111222121212112212111221211122211112212211211122222211221221111111111111111111111", "positions_angstrom": [[2.89, 8.423, 5.882], [7.888, 6.806, 6.231], [8.286, 2.009, 7.209], [9.665, 8.575, 5.734], [4.387, 8.602, 5.307], [0.88, 3.081, 16.894], [6.776, 9.222, 8.764], [4.32, 3.518, 9.936], [9.867, 5.65, 15.314], [8.072, 8.752, 7.9], [0.833, 10.244, 12.272], [0.302, 5.063, 10.025], [1.938, 3.24, 6.95], [7.253, 10.4, 9.778], [1.617, 5.106, 13.948], [9.342, 5.698, 9.961], [1.843, 8.073, 8.424], [3.144, 2.26, 6.47], [9.86, 7.737, 11.996], [1.388, 6.0, 6.424], [6.061, 1.918, 10.647], [4.971, 0.527, 5.717], [3.514, 7.242, 12.365], [1.742, 9.541, 5.525], [8.4, 4.842, 10.974], [8.966, 5.626, 8.419], [9.342, 7.237, 10.544], [0.145, 4.602, 14.355], [0.643, 9.047, 7.882], [0.4, 2.81, 6.645], [0.126, 1.749, 10.256], [2.182, 4.626, 6.187], [5.346, 9.869, 11.569], [0.438, 3.34, 15.38], [7.006, 9.18, 5.472], [5.868, 2.868, 6.162], [1.496, 6.551, 7.956], [10.315, 5.756, 6.127], [2.245, 7.795, 11.584], [6.325, 7.955, 9.635], [8.16, 8.385, 6.306], [8.789, 3.584, 11.934], [2.484, 3.271, 17.222], [10.125, 0.452, 6.255], [8.85, 5.644, 6.795], [1.286, 2.786, 10.732], [0.329, 9.528, 6.345], [2.144, 8.078, 10.0], [4.987, 1.571, 8.221], [9.311, 2.36, 10.99], [5.39, 5.502, 11.33], [9.874, 1.693, 7.226], [10.004, 9.312, 12.374], [7.396, 0.716, 12.45], [2.157, 7.042, 5.447], [8.658, 7.326, 13.024], [6.449, 0.417, 11.131], [2.702, 5.139, 10.706], [0.853, 7.106, 12.174], [5.635, 9.435, 7.637], [4.702, 1.822, 6.628], [6.578, 3.609, 8.523], [3.113, 8.473, 7.5], [4.165, 4.533, 11.201], [0.687, 0.36, 10.823], [1.97, 3.516, 8.534], [1.635, 4.174, 9.971], [10.328, 1.296, 8.711], [8.047, 4.34, 6.331], [5.516, 2.65, 9.336], [7.188, 3.207, 7.053], [5.518, 9.542, 6.024], [3.409, 1.913, 21.865], [10.408, 0.443, 23.258], [3.228, 3.969, 14.44], [6.904, 1.912, 21.87], [5.154, 4.4, 23.635], [5.159, 6.841, 23.686], [8.596, 0.324, 19.278], [5.16, 9.65, 23.631], [1.28, 7.736, 16.502], [8.251, 7.416, 17.81], [4.968, 7.78, 15.338], [6.231, 2.536, 16.191], [3.371, 5.71, 15.653], [0.162, 4.976, 19.596], [10.405, 4.441, 21.678], [10.403, 7.164, 21.873], [10.414, 9.692, 21.674], [8.619, 3.215, 19.927], [1.661, 9.647, 23.629], [2.913, 0.909, 16.894], [3.406, 4.441, 21.68], [2.168, 7.368, 18.317], [10.406, 1.915, 21.872], [7.052, 9.762, 19.663], [5.127, 8.338, 19.86], [3.407, 7.162, 21.875], [8.654, 4.4, 23.634], [8.615, 5.751, 19.534], [6.911, 7.16, 21.867], [3.157, 3.505, 19.277], [5.203, 5.743, 16.418], [2.082, 8.489, 19.916], [1.661, 1.588, 23.682], [3.409, 0.442, 23.256], [3.596, 10.086, 19.603], [8.653, 6.845, 23.693], [3.108, 9.54, 17.736], [8.334, 8.119, 20.02], [6.87, 6.504, 15.614], [3.413, 9.687, 21.675], [6.907, 5.694, 23.262], [8.655, 3.03, 22.16], [5.105, 3.374, 19.974], [6.831, 1.683, 14.554], [2.339, 10.26, 15.179], [0.217, 6.714, 18.516], [6.906, 0.445, 23.261], [8.656, 8.28, 22.158], [5.452, 0.303, 19.438], [1.654, 4.397, 23.634], [8.661, 9.653, 23.626], [7.913, 2.201, 17.249], [9.298, 1.94, 18.489], [1.656, 8.278, 22.158], [4.3, 6.89, 18.085], [6.161, 4.3, 17.588], [7.553, 3.075, 12.824], [5.154, 1.593, 23.688], [5.156, 3.032, 22.16], [5.16, 8.278, 22.159], [1.65, 6.839, 23.688], [6.907, 9.69, 21.677], [10.402, 5.693, 23.263], [6.852, 4.409, 19.518], [1.389, 3.23, 20.076], [1.657, 3.03, 22.158], [3.404, 5.692, 23.265], [2.239, 5.398, 19.099], [8.655, 1.593, 23.687], [6.908, 4.438, 21.679], [9.836, 7.146, 16.546], [0.582, 1.528, 17.316], [2.121, 9.266, 12.364], [6.294, 7.628, 15.084], [2.669, 1.996, 14.873], [3.854, 3.801, 12.642], [5.981, 6.175, 19.556], [8.364, 8.083, 14.156], [10.375, 3.889, 17.908], [7.012, 8.436, 14.238], [5.121, 7.113, 19.182], [1.102, 0.869, 13.411], [4.775, 1.386, 16.74], [8.44, 7.083, 19.117], [7.254, 1.801, 13.27], [9.871, 4.116, 13.038], [2.04, 0.851, 14.405], [2.732, 7.79, 14.607], [9.245, 8.396, 15.115], [5.955, 7.617, 11.728], [2.985, 1.391, 18.966], [5.145, 4.003, 15.267]]}, "structure_after_r2SCAN": {"cell_angstrom": [10.5, 10.5, 29.0], "elements": "Si O O O O Si Si O O O Si O Si O O Si Si O Si Si O O O O O O O Si O O Si O O O O O O O Si O Si Si O O Si O Si O O O O Si O O O O Si O O O Si O O Si O O Si O O Si Si Si O Hf Hf O O O O O O O O Hf O Hf O O O O O Hf O Hf O Hf O O O O O Hf Hf O O Hf Hf O O O O O Hf Hf O O O O Hf Hf O O O O Hf Hf O O O O Hf Hf O O Hf Hf O Hf Hf O O O Hf O O B O O O B O O B O O B B O B Pm O Pm O O", "tags": "00000101101101110010101010110010110000110110010101101101111000011010010022122212111111222121212112212111221211122211112212211211122222211221221111111111111111111111", "positions_angstrom": [[2.89, 8.423, 5.882], [7.888, 6.806, 6.231], [8.286, 2.009, 7.209], [9.665, 8.575, 5.734], [4.387, 8.602, 5.307], [1.006, 2.325, 16.736], [6.776, 9.222, 8.764], [4.372, 3.537, 9.985], [9.836, 5.059, 15.353], [8.072, 8.752, 7.9], [0.451, 10.154, 12.348], [0.229, 4.888, 10.062], [1.938, 3.24, 6.95], [7.274, 10.418, 9.734], [1.573, 4.845, 13.747], [9.331, 5.647, 9.959], [1.843, 8.073, 8.424], [3.144, 2.26, 6.47], [9.89, 7.494, 12.096], [1.388, 6.0, 6.424], [6.054, 1.884, 10.652], [4.971, 0.527, 5.717], [3.494, 7.509, 12.382], [1.742, 9.541, 5.525], [8.313, 4.914, 11.014], [8.966, 5.626, 8.419], [9.473, 7.161, 10.581], [0.169, 4.25, 14.263], [0.643, 9.047, 7.882], [0.4, 2.81, 6.645], [-0.101, 1.734, 10.257], [2.182, 4.626, 6.187], [5.448, 9.857, 11.631], [0.908, 3.023, 15.222], [7.006, 9.18, 5.472], [5.868, 2.868, 6.162], [1.496, 6.551, 7.956], [10.315, 5.756, 6.127], [2.216, 7.984, 11.575], [6.339, 7.966, 9.673], [8.16, 8.385, 6.306], [8.634, 3.582, 11.875], [2.594, 2.397, 17.165], [10.125, 0.452, 6.255], [8.85, 5.644, 6.795], [1.202, 2.592, 10.715], [0.329, 9.528, 6.345], [2.174, 8.027, 9.983], [4.987, 1.571, 8.221], [9.095, 2.52, 10.765], [5.155, 5.436, 11.711], [9.874, 1.693, 7.226], [9.802, 9.029, 12.568], [7.551, 0.685, 12.362], [2.157, 7.042, 5.447], [8.864, 6.8, 13.119], [6.515, 0.398, 11.103], [2.589, 4.918, 10.894], [0.975, 7.104, 12.267], [5.635, 9.435, 7.637], [4.702, 1.822, 6.628], [6.578, 3.609, 8.523], [3.113, 8.473, 7.5], [4.075, 4.36, 11.352], [-0.013, 0.36, 11.035], [1.97, 3.516, 8.534], [1.576, 4.018, 10.014], [10.328, 1.296, 8.711], [8.047, 4.34, 6.331], [5.529, 2.64, 9.339], [7.188, 3.207, 7.053], [5.518, 9.542, 6.024], [3.598, 0.89, 21.693], [10.597, -0.581, 23.086], [2.993, 3.342, 14.443], [7.093, 0.889, 21.698], [5.342, 3.377, 23.463], [5.348, 5.818, 23.514], [8.666, -0.667, 18.798], [5.349, 8.626, 23.459], [1.186, 7.11, 16.404], [8.092, 6.642, 17.829], [4.823, 6.959, 15.055], [6.158, 1.957, 16.104], [3.12, 5.059, 15.757], [0.257, 4.044, 19.465], [10.594, 3.417, 21.506], [10.592, 6.14, 21.701], [10.602, 8.668, 21.502], [8.866, 2.234, 19.811], [1.85, 8.623, 23.457], [3.056, 0.051, 16.717], [3.594, 3.418, 21.507], [2.208, 6.433, 18.081], [10.595, 0.892, 21.7], [7.225, 8.693, 19.413], [5.338, 7.322, 19.753], [3.595, 6.138, 21.703], [8.843, 3.377, 23.462], [8.656, 4.782, 19.333], [7.1, 6.136, 21.695], [3.302, 2.616, 19.159], [5.064, 5.045, 16.263], [2.262, 7.506, 19.706], [1.849, 0.565, 23.509], [3.598, -0.581, 23.084], [3.758, 9.12, 19.398], [8.841, 5.821, 23.521], [3.278, 8.653, 17.514], [8.614, 7.151, 19.95], [6.773, 5.8, 15.506], [3.601, 8.663, 21.502], [7.096, 4.67, 23.09], [8.844, 2.007, 21.988], [5.28, 2.294, 19.808], [7.127, 1.498, 14.54], [2.249, 9.527, 15.012], [0.245, 5.824, 18.377], [7.094, -0.579, 23.089], [8.845, 7.257, 21.986], [5.638, -0.74, 19.242], [1.843, 3.373, 23.462], [8.849, 8.63, 23.454], [7.708, 1.78, 17.457], [9.305, 1.074, 18.234], [1.845, 7.254, 21.986], [4.387, 5.988, 18.032], [5.949, 3.61, 17.457], [7.418, 3.034, 12.783], [5.343, 0.57, 23.516], [5.344, 2.009, 21.988], [5.348, 7.255, 21.987], [1.839, 5.815, 23.515], [7.096, 8.666, 21.505], [10.59, 4.669, 23.091], [6.951, 3.351, 19.28], [1.55, 2.262, 19.906], [1.846, 2.007, 21.986], [3.592, 4.668, 23.093], [2.278, 4.484, 18.973], [8.843, 0.57, 23.515], [7.096, 3.414, 21.507], [9.768, 6.558, 16.562], [0.538, 0.773, 16.937], [1.889, 9.482, 12.086], [6.17, 6.841, 14.87], [2.75, 1.249, 14.824], [3.723, 3.421, 12.681], [5.92, 5.042, 19.596], [8.297, 7.465, 14.174], [10.442, 3.036, 17.747], [6.92, 7.689, 14.067], [5.216, 6.068, 19.146], [0.796, 0.514, 13.68], [4.907, 0.543, 16.512], [8.496, 6.134, 19.046], [7.355, 1.726, 13.216], [9.779, 3.8, 13.018], [1.929, 0.216, 14.4], [2.602, 7.128, 14.488], [8.972, 7.83, 15.268], [5.75, 7.606, 11.686], [3.133, 0.446, 18.796], [4.898, 3.297, 15.187]]}, "notes_on_the_results": {"known_limit": "Where our DFT code holds a lanthanide's 4f shell in the core, it uses pslibrary's PAW files with an added f projector. That projector was set by agreement with VASP, so a repeat in VASP isn't wholly independent. "}, "run_times": ["melt and quench of 2 cells with the learned potential PET-MAD, 64 runs (164 atoms): 3,337 to 7,454 s each on 4 vCPUs (AMD EPYC).", "r²SCAN relaxation in our DFT code, 128 runs (164 atoms): 127 to 736 s each on 16 vCPUs (AMD EPYC, Intel Xeon).", "HSE06 single point in our DFT code, 4 runs (164 atoms): 388 to 731 s each on 16 vCPUs (AMD EPYC, Intel Xeon)."]}